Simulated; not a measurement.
{"formula": "Sr4Fe4O11", "space_group": "Cmmm", "property": "phonon spectrum", "method": {"name": "harmonic phonons by finite displacements in r²SCAN+U", "program": "The DFT code for the forces and phonopy 4.13 for the interpolation, with our own scripts for the force constants and sums", "known_error": "In our tests of r²SCAN on magnetic insulators, mostly with a U, the highest optical frequency at Γ, without any longitudinal shift, was typically 1% from the measured one and at worst 35% (17 crystals), and the entropy, which lacks the spins' part, up to 22% too low (4)."}, "notes": ["The force constants are from frozen waves at 6 distinct wavevectors, on a superlattice that is at least 10 Å across.", "The LO–TO splitting is from Born charges and ε∞ found by perturbation theory with PBEsol+U, on the crystal as relaxed in PBEsol+U, with a U of 3.5 eV on Fe, so the longitudinal modes and the highest frequency are less sure than the rest.", "The optical frequencies at Γ are without the shift of the longitudinal modes.", "The sums over the modes are given whether or not the crystal survives to each temperature, and leave out anharmonicity, thermal expansion and the spins' part.", "An instability between the calculated wavevectors could be missed, as could a weak one to a uniform strain.", "The Debye temperature is that of a Debye spectrum with the same mean frequency, and can lie far from the usual one, which rests on the sound waves.", "The dispersion's lines are in the reciprocal axes of the conventional cell, and run from Γ up to the wave that doubles the primitive cell. A point with * is interpolated, which is least sure for the lowest branches, and can make a real mode imaginary. At ζ = 0 the longitudinal modes have their shift for that direction.", "Wavevectors q are in the reciprocal axes of the conventional cell. After ≡ comes the shortest equivalent one.", "The remaining notes are on the crystal's structure and ground state.", "In our tests on oxides, the gap in r²SCAN with a U missed measured ones by 0.5 eV on average, and was about as often too wide as too narrow.", "r²SCAN+U can choose the wrong magnetic order, or give one to a crystal that really has none."], "structure": {"cell": {"a": 7.689, "b": 10.996, "c": 5.48}, "sites": [["Sr", "2a", 0, 0, 0], ["Sr", "2b", 0.5, 0, 0], ["Sr", "4j", 0, 0.2589, 0.5], ["Fe", "4e", 0.25, 0.25, 0], ["Fe", "4h", 0.2529, 0, 0.5], ["O", "2c", 0.5, 0, 0.5], ["O", "4i", 0, 0.271, 0], ["O", "16r", 0.2237, 0.1195, 0.2628]], "relaxed_in": "r²SCAN+U (U = 2.5 eV on Fe)", "starting_structure": "a measured one from the Crystallography Open Database"}, "values": {"has_imaginary_modes": false, "highest_frequency_cm-1": 699, "optical_frequencies_at_gamma_cm-1": [78, 105, 109, 115, 121, 127, 131, 134, 135, 145, 165, 172, 174, 174, 180, 181, 184, 215, 217, 220, 227, 238, 240, 246, 250, 261, 265, 272, 274, 303, 326, 338, 339, 343, 345, 364, 395, 398, 413, 417, 421, 432, 434, 469, 476, 480, 518, 548, 557, 576, 586, 609, 693, 693], "highest_longitudinal_frequency_at_gamma_cm-1": 698, "frequencies_at_zone_boundary_cm-1": {"q = (1, 0, 0) ≡ (0, 1, 0)": [71, 83, 86, 93, 105, 107, 128, 129, 130, 145, 145, 146, 148, 149, 150, 157, 168, 190, 192, 197, 207, 219, 222, 226, 232, 235, 248, 259, 260, 275, 278, 279, 286, 325, 329, 341, 357, 373, 384, 384, 385, 389, 422, 442, 448, 450, 469, 500, 514, 527, 552, 562, 571, 611, 656, 679, 692], "q = (0, 0, 1/2)": [72, 81, 81, 100, 108, 109, 113, 117, 125, 137, 137, 151, 166, 167, 168, 174, 192, 192, 208, 211, 212, 229, 236, 245, 250, 253, 253, 255, 259, 285, 289, 289, 300, 319, 327, 335, 374, 383, 388, 392, 393, 402, 414, 424, 434, 444, 463, 509, 516, 534, 550, 552, 555, 608, 645, 675, 688], "q = (1/2, 1/2, 0)": [78, 85, 86, 96, 98, 107, 122, 124, 127, 132, 137, 142, 142, 150, 166, 171, 177, 186, 189, 192, 195, 196, 224, 230, 234, 237, 239, 273, 274, 282, 283, 292, 313, 320, 328, 344, 344, 365, 375, 388, 394, 394, 430, 437, 445, 447, 455, 462, 508, 527, 552, 555, 564, 597, 680, 686, 698], "q = (1/2, 1/2, 1/2)": [80, 95, 98, 107, 113, 113, 116, 124, 124, 128, 130, 139, 171, 177, 186, 188, 192, 197, 203, 211, 218, 226, 231, 234, 238, 242, 246, 255, 265, 272, 289, 312, 322, 326, 338, 341, 350, 367, 376, 383, 388, 392, 425, 430, 431, 444, 473, 484, 523, 532, 539, 550, 559, 585, 667, 672, 693], "q = (1, 0, 1/2) ≡ (0, 1, 1/2)": [80, 106, 107, 108, 118, 119, 135, 135, 135, 137, 143, 148, 165, 166, 168, 178, 184, 194, 196, 197, 209, 224, 228, 229, 248, 250, 255, 262, 267, 275, 284, 296, 311, 320, 329, 336, 347, 368, 370, 384, 405, 411, 422, 424, 437, 442, 467, 485, 522, 551, 553, 575, 579, 584, 584, 690, 692]}, "dispersion_cm-1": {"(ζ, 0, 0)": {"ζ = 0": [0, 0, 0, 82, 105, 109, 115, 127, 127, 131, 134, 135, 145, 172, 174, 174, 180, 181, 183, 184, 215, 220, 227, 227, 238, 240, 246, 250, 261, 268, 272, 274, 303, 338, 339, 343, 345, 364, 388, 395, 398, 413, 418, 421, 432, 434, 469, 476, 480, 518, 550, 576, 586, 609, 637, 693, 698], "ζ = 1/2*": [76, 81, 87, 95, 104, 108, 111, 123, 131, 132, 136, 138, 138, 141, 164, 174, 176, 176, 186, 192, 198, 227, 234, 237, 241, 243, 245, 250, 258, 265, 278, 304, 310, 311, 337, 340, 346, 368, 371, 392, 396, 397, 423, 426, 440, 445, 464, 492, 497, 522, 539, 569, 582, 595, 655, 697, 699], "ζ = 1": [71, 83, 86, 93, 105, 107, 128, 129, 130, 145, 145, 146, 148, 149, 150, 157, 168, 190, 192, 197, 207, 219, 222, 226, 232, 235, 248, 259, 260, 275, 278, 279, 286, 325, 329, 341, 357, 373, 384, 384, 385, 389, 422, 442, 448, 450, 469, 500, 514, 527, 552, 562, 571, 611, 656, 679, 692]}, "(0, ζ, 0)": {"ζ = 0": [0, 0, 0, 78, 108, 109, 115, 121, 127, 132, 134, 135, 145, 165, 172, 174, 174, 181, 183, 184, 215, 217, 221, 227, 238, 246, 250, 261, 265, 272, 274, 288, 326, 338, 338, 343, 345, 364, 376, 395, 413, 413, 417, 425, 432, 434, 469, 476, 480, 518, 548, 557, 576, 609, 661, 693, 693], "ζ = 1/2*": [47, 55, 84, 99, 103, 110, 113, 126, 128, 134, 141, 142, 145, 156, 160, 166, 175, 177, 184, 194, 214, 216, 216, 223, 237, 241, 248, 255, 263, 274, 277, 285, 320, 325, 327, 345, 356, 373, 375, 389, 394, 397, 434, 435, 444, 445, 458, 474, 497, 547, 552, 555, 560, 609, 671, 678, 692], "ζ = 1": [71, 83, 86, 93, 105, 107, 128, 129, 130, 145, 145, 146, 148, 149, 150, 157, 168, 190, 192, 197, 207, 219, 222, 226, 232, 235, 248, 259, 260, 275, 278, 279, 286, 325, 329, 341, 357, 373, 384, 384, 385, 389, 422, 442, 448, 450, 469, 500, 514, 527, 552, 562, 571, 611, 656, 679, 692]}, "(0, 0, ζ)": {"ζ = 0": [0, 0, 0, 78, 105, 109, 115, 121, 131, 134, 135, 138, 145, 165, 174, 174, 176, 180, 182, 184, 215, 217, 220, 227, 240, 246, 250, 261, 265, 272, 274, 303, 326, 333, 338, 339, 343, 364, 371, 398, 405, 413, 417, 421, 432, 434, 469, 476, 480, 518, 548, 557, 586, 609, 657, 693, 693], "ζ = 1/4*": [49, 56, 79, 91, 102, 113, 120, 120, 127, 127, 133, 144, 162, 163, 172, 184, 189, 191, 195, 197, 208, 216, 232, 234, 241, 241, 247, 264, 264, 274, 280, 294, 316, 317, 327, 350, 368, 371, 377, 389, 408, 409, 418, 419, 432, 443, 462, 473, 519, 521, 550, 553, 569, 608, 667, 672, 690], "ζ = 1/2": [72, 81, 81, 100, 108, 109, 113, 117, 125, 137, 137, 151, 166, 167, 168, 174, 192, 192, 208, 211, 212, 229, 236, 245, 250, 253, 253, 255, 259, 285, 289, 289, 300, 319, 327, 335, 374, 383, 388, 392, 393, 402, 414, 424, 434, 444, 463, 509, 516, 534, 550, 552, 555, 608, 645, 675, 688]}}, "density_of_states": {"bin_width_cm-1": 40, "percent_of_modes": [0, 2, 10, 11, 11, 10, 9, 6, 6, 8, 6, 5, 3, 5, 4, 1, 2, 3]}, "mean_frequency_cm-1": 305, "mean_frequency_by_element_cm-1": {"Sr": 135, "Fe": 282, "O": 375}, "debye_temperature_of_the_mean_frequency_K": 585, "widest_gap_cm-1": 0, "zero_point_energy_meV_per_atom": 56.7, "vibrational_free_energy_meV_per_atom": {"50 K": 57, "100 K": 55, "200 K": 45, "298 K": 26, "600 K": -69, "1000 K": -252}, "vibrational_entropy_J_per_K_mol_atoms": {"50 K": 1.2, "100 K": 5.4, "200 K": 14.4, "298 K": 21.9, "600 K": 37.5, "1000 K": 49.8}, "isochoric_heat_capacity_J_per_K_mol_atoms": {"50 K": 3.2, "100 K": 9.2, "200 K": 16.9, "298 K": 20.4, "600 K": 23.6, "1000 K": 24.4}, "isochoric_specific_heat_at_298_K_J_per_g_K": 0.516, "mean_on_site_force_constant_N_per_m": {"Sr": 109, "Fe": 315, "O": 156}, "rms_displacement_along_one_axis_at_298_K_Å": {"Sr": 0.081, "Fe": 0.06, "O": 0.087}, "rms_displacement_along_one_axis_at_0_K_Å": {"Sr": 0.04, "Fe": 0.036, "O": 0.059}, "rms_displacement_by_axis_at_298_K_Å": {"Sr": {"a": 0.087, "b": 0.076, "c": 0.079}, "Fe": {"a": 0.058, "b": 0.061, "c": 0.061}, "O": {"a": 0.093, "b": 0.081, "c": 0.085}}}, "ground_state": {"method": "r²SCAN+U", "program": "dft", "energy_above_hull_meV_per_atom": 0, "magnetic_order": "antiferromagnetic"}, "notes_on_the_results": {"notes": ["The zone's boundary is listed only where a wave doubles the cell. The softest mode there has 49% of its kinetic energy on Sr, 39% on O and 12% on Fe, and moves the atoms mostly along c. O moves furthest.", "The spectrum has no gap wider than 6 cm⁻¹.", "The forces are those of its calculated antiferromagnetic order at 0 K."]}, "run_times": {"this_property": ["r²SCAN+U single point, 84 runs (spin-polarised): from 48 s (38 atoms, 128 k-points) to 5.8 min (76 atoms, 64 k-points) on 16 vCPUs, summing to 4.2 h.", "PBEsol+U single point, 2 runs (38 atoms, 24 k-points, spin-polarised): 21 to 27 s each on 4 vCPUs (AMD EPYC).", "PBEsol+U single point, 2 runs (38 atoms, 96 k-points, spin-polarised): 22 to 25 s each on 16 vCPUs.", "PBEsol+U search for the lowest filling of the orbitals (38 atoms, 8 k-points, spin-polarised, light settings): 51 s on 4 vCPUs (AMD EPYC).", "PBEsol+U relaxation (38 atoms, 54 k-points, spin-polarised, 6 steps): 23 s on 16 vCPUs (AMD EPYC).", "PBEsol+U single point with band energies, 3 runs (38 atoms, 96 k-points, spin-polarised): from 20 s (bands at 8 k-points) to 55 s (bands at 80 k-points) on 16 vCPUs (AMD EPYC), summing to 1.7 min.", "PBEsol+U DFPT permittivity and Born charges with their ground state (38 atoms, 96 k-points, 576-point k-mesh for the field's response in a reduced basis, spin-polarised): 18 min on 32 vCPUs (AMD EPYC).", "phonopy, phonon spectrum and thermal properties from given force constants (19 atoms): 10 s on 4 vCPUs (Intel Xeon).", "phonopy, phonon density of states from given force constants (19 atoms): 4 s on 4 vCPUs (Intel Xeon).", "phonopy, phonon dispersion from given force constants (19 atoms): 2 s on 4 vCPUs (Intel Xeon).", "Together these used 78 vCPU-hours."]}}